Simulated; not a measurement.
{"formula": "TlCoF5", "space_group": "C2/c", "property": "phonon spectrum", "method": {"name": "harmonic phonons by finite displacements in r²SCAN+U", "program": "Our DFT code for the forces and phonopy 4.13 for the interpolation, with our own scripts for the force constants and sums", "known_error": "In our tests of r²SCAN, 11 of 136 crystals with a measured structure had an imaginary mode, and in 7 crystals whose lowest mode was at 20i to 73i cm⁻¹, VASP's lay within 9 cm⁻¹ of it."}, "notes": ["The force constants are from frozen waves at 6 distinct wavevectors, on a superlattice that is at least 11 Å across.", "The LO–TO splitting is from Born charges and ε∞ found by perturbation theory in our DFT code with PBEsol+U, on the crystal as relaxed in PBEsol+U, with a U of 3.32 eV on Co, so the longitudinal modes and the highest frequency are less sure than the rest.", "The optical frequencies at Γ are without the shift of the longitudinal modes.", "The zone's boundary is listed only where a wave doubles the cell.", "The dispersion's lines are in the reciprocal axes of the conventional cell, and run from Γ up to the wave that doubles the primitive cell. A point with * is interpolated, which is least sure for the lowest branches, and can make a real mode imaginary. At ζ = 0 the longitudinal modes have their shift for that direction.", "A negative frequency is an imaginary one.", "Wavevectors q are in the reciprocal axes of the conventional cell.", "The vibrations are calculated without spin–orbit coupling, which can shift them with such heavy atoms.", "The remaining notes are on the crystal's structure and ground state.", "In our tests on five chlorides and bromides, the gap in r²SCAN with a U was up to 1.5 eV too narrow. We have tested no fluoride, whose gap may be several eV too narrow.", "r²SCAN+U can choose the wrong magnetic order, or give one to a crystal that really has none."], "caution": "Some of these results are doubtful; see the notes after them.", "structure": {"cell": {"a": 8.924, "b": 6.604, "c": 7.523, "beta": 114.23}, "sites": [["Tl", "4e", 0, 0.4485, 0.25], ["Co", "4a", 0, 0, 0], ["F", "4e", 0, 0.1048, 0.25], ["F", "8f", 0.018, 0.3069, 0.9675], ["F", "8f", 0.2437, 0.0401, 0.6311]], "relaxed_in": "r²SCAN+U (U = 2.3 eV on Co)", "starting_structure": "a calculated one from the Alexandria database"}, "values": {"has_imaginary_modes": true, "most_imaginary_frequency_cm-1": -22, "most_imaginary_at": "q = (1/2, 1/2, 0)", "highest_frequency_cm-1": 580, "optical_frequencies_at_gamma_cm-1": [6, 52, 76, 82, 92, 94, 98, 108, 113, 122, 138, 138, 165, 167, 172, 184, 189, 194, 206, 211, 224, 226, 228, 243, 248, 267, 290, 315, 356, 361, 366, 371, 389, 448, 489, 497, 502, 518, 545], "highest_longitudinal_frequency_at_gamma_cm-1": 580, "frequencies_at_zone_boundary_cm-1": {"q = (1/2, 1/2, 0)": [-22, 52, 56, 66, 74, 83, 89, 96, 98, 104, 109, 121, 124, 128, 136, 151, 159, 161, 162, 191, 199, 209, 215, 220, 226, 246, 253, 259, 269, 287, 319, 334, 364, 370, 404, 418, 460, 488, 515, 516, 519, 543], "q = (1, 0, 0)": [35, 47, 57, 61, 77, 94, 97, 98, 101, 105, 110, 118, 126, 129, 142, 153, 160, 168, 171, 173, 192, 196, 217, 227, 228, 232, 240, 267, 286, 292, 355, 359, 360, 366, 384, 432, 452, 489, 499, 516, 520, 543], "q = (0, 0, 1/2)": [47, 47, 55, 55, 62, 62, 76, 76, 97, 97, 108, 108, 122, 122, 176, 176, 178, 178, 182, 182, 198, 198, 213, 213, 225, 225, 247, 247, 294, 294, 331, 331, 367, 367, 399, 399, 462, 462, 508, 508, 546, 546], "q = (1/2, 1/2, 1/2)": [51, 65, 70, 73, 73, 78, 87, 88, 97, 101, 101, 115, 119, 122, 150, 158, 169, 177, 185, 189, 194, 198, 206, 213, 220, 227, 250, 258, 279, 287, 336, 340, 365, 366, 411, 418, 452, 480, 497, 510, 542, 543], "q = (1, 0, 1/2)": [62, 62, 69, 69, 88, 88, 95, 95, 101, 101, 115, 115, 123, 123, 156, 156, 164, 164, 176, 176, 188, 188, 217, 217, 225, 225, 266, 266, 281, 281, 342, 342, 373, 373, 396, 396, 476, 476, 504, 504, 540, 540]}, "dispersion_cm-1": {"(ζ, 0, 0)": {"ζ = 0": [0, 0, 0, 6, 52, 76, 82, 92, 94, 98, 108, 113, 122, 137, 138, 165, 167, 172, 189, 194, 205, 205, 211, 224, 226, 228, 243, 264, 267, 290, 315, 356, 361, 366, 371, 389, 448, 489, 497, 502, 545, 580], "ζ = 1/2*": [24, 27, 29, 60, 68, 76, 89, 98, 100, 105, 111, 118, 119, 132, 151, 155, 161, 171, 179, 183, 190, 200, 216, 224, 230, 239, 255, 262, 269, 288, 343, 355, 361, 366, 368, 401, 465, 489, 506, 515, 521, 558], "ζ = 1": [35, 47, 57, 61, 77, 94, 97, 98, 101, 105, 110, 118, 126, 129, 142, 153, 160, 168, 171, 173, 192, 196, 217, 227, 228, 232, 240, 267, 286, 292, 355, 359, 360, 366, 384, 432, 452, 489, 499, 516, 520, 543]}, "(0, ζ, 0)": {"ζ = 0": [0, 0, 0, 6, 52, 76, 82, 92, 94, 98, 113, 122, 133, 137, 138, 165, 170, 172, 184, 189, 194, 206, 211, 224, 228, 229, 247, 248, 267, 290, 315, 361, 366, 369, 389, 434, 448, 489, 497, 511, 518, 545], "ζ = 1/2*": [34, 46, 58, 72, 74, 80, 84, 99, 99, 102, 109, 115, 119, 129, 129, 148, 159, 176, 184, 186, 197, 197, 216, 216, 225, 226, 257, 270, 275, 283, 319, 327, 359, 402, 403, 438, 448, 488, 499, 514, 514, 545], "ζ = 1": [35, 47, 57, 61, 77, 94, 97, 98, 101, 105, 110, 118, 126, 129, 142, 153, 160, 168, 171, 173, 192, 196, 217, 227, 228, 232, 240, 267, 286, 292, 355, 359, 360, 366, 384, 432, 452, 489, 499, 516, 520, 543]}, "(0, 0, ζ)": {"ζ = 0": [0, 0, 0, 6, 52, 76, 91, 94, 98, 108, 108, 113, 122, 138, 143, 166, 167, 172, 185, 194, 197, 205, 211, 224, 226, 228, 243, 253, 286, 290, 315, 356, 366, 371, 389, 399, 448, 497, 497, 502, 542, 545], "ζ = 1/4*": [24, 28, 36, 53, 55, 70, 82, 86, 92, 107, 111, 114, 117, 130, 153, 169, 172, 180, 185, 189, 199, 202, 208, 223, 225, 228, 243, 251, 289, 293, 319, 346, 364, 380, 382, 404, 453, 478, 504, 508, 543, 546], "ζ = 1/2": [47, 47, 55, 55, 62, 62, 76, 76, 97, 97, 108, 108, 122, 122, 176, 176, 178, 178, 182, 182, 198, 198, 213, 213, 225, 225, 247, 247, 294, 294, 331, 331, 367, 367, 399, 399, 462, 462, 508, 508, 546, 546]}}, "density_of_states": {"bin_width_cm-1": 40, "percent_of_modes": [2, 10, 18, 8, 13, 11, 7, 3, 6, 5, 3, 3, 6, 5, 0], "percent_imaginary": 0.1}, "mean_frequency_cm-1": null, "zero_point_energy_meV_per_atom": null, "vibrational_entropy_J_per_K_mol_atoms": null, "isochoric_heat_capacity_J_per_K_mol_atoms": null}, "ground_state": {"method": "r²SCAN+U", "program": "our DFT code", "energy_above_hull_meV_per_atom": 25, "magnetic_order": "antiferromagnetic"}, "notes_on_the_results": {"notes": ["There are imaginary modes at 1 of the 6 wavevectors that were calculated. The lowest calculated mode is 22i cm⁻¹ at q = (1/2, 1/2, 0). It has 99% of its kinetic energy on F. F moves furthest. So the crystal would probably distort at 0 K, unless zero-point motion prevents it. Heat can make such a structure stable, which harmonic phonons can't show.", "The sums over the modes don't count as values, since they need every mode to be real. With every imaginary mode taken as a real one of the same size, the sums over the zone give a mean frequency of 234 cm⁻¹, a zero-point energy of 43.5 meV per atom, and at 298 K an entropy of 29.3 and a heat capacity of 21.9 J/(K·mol of atoms). The lowest gap in the spectrum runs from 295 to 315 cm⁻¹.", "The forces are those of its calculated antiferromagnetic order at 0 K."]}, "run_times": {"this_property": ["Our DFT code, r²SCAN+U single point, 108 runs (spin-polarised): from 27 s (28 atoms, 64 k-points) to 3.2 min (56 atoms, 32 k-points) on 16 vCPUs, summing to 2.5 h.", "Our DFT code, PBEsol+U single point, 2 runs (28 atoms, 24 k-points, spin-polarised): 23 to 25 s each on 4 vCPUs (Intel Xeon).", "Our DFT code, PBEsol+U single point, 2 runs (28 atoms, spin-polarised): 19 s (128 k-points) and 20 s (96 k-points) on 16 vCPUs.", "Our DFT code, PBEsol+U search for the lowest filling of the orbitals (28 atoms, 8 k-points, spin-polarised, light settings): 5.0 min on 4 vCPUs (Intel Xeon).", "Our DFT code, PBEsol+U relaxation (28 atoms, 60 k-points, spin-polarised, 5 steps): 25 s on 16 vCPUs (Intel Xeon).", "Our DFT code, PBEsol+U single point with band energies, 2 runs (28 atoms, 96 k-points, spin-polarised): 19 s (bands at 5 k-points) and 63 s (bands at 124 k-points) on 16 vCPUs (Intel Xeon).", "Our DFT code, PBEsol+U DFPT permittivity and Born charges with their ground state (28 atoms, 64 k-points, further k-points of its own for the field's response, spin-polarised): 6.1 min on 16 vCPUs (Intel Xeon).", "phonopy, phonon spectrum and thermal properties from given force constants (14 atoms): 5 s on 4 vCPUs (AMD EPYC).", "phonopy, phonon density of states from given force constants (14 atoms): 3 s on 4 vCPUs (AMD EPYC).", "phonopy, phonon dispersion from given force constants (14 atoms): 2 s on 4 vCPUs (AMD EPYC).", "Together these used 42 vCPU-hours."]}}